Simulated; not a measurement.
{"formula": "C12H10Br2FeN2O6", "space_group": "P2_1/c", "property": "dielectric response", "method": {"name": "r²SCAN+rVV10 finite displacements for the vibrations and the Born charges, by forces and Berry phases, and HSE06 perturbation theory for the electronic permittivity, at 0 K, in its magnetic order", "program": "dft", "known_error": "In our tests of this method on magnetic insulators in which HSE06 gave a value, most of them with a U, the electronic permittivity was typically 5% from the measured one (12 crystals, whose mean errors reached 10%), and the static one typically 7% (15, many measured at room temperature, whose mean errors reached 21%), but no tested crystal was molecular or hydrogen-bonded or was made of layers or chains."}, "notes": ["Perturbation theory here doesn't take r²SCAN with spin, so the electronic permittivity is HSE06's, on the same structure.", "Harmonic stretches of bonds to H lie several per cent above the real ones.", "Any group that turns in the real crystal, and would add to the static permittivity, is held here in one orientation.", "The indices and the reflectance, at normal incidence, hold well below the gap and above the vibrations, and the polarisability is by Clausius and Mossotti's relation. A single permittivity is a mean over directions, and the single index and the reflectance follow from the mean electronic permittivity. The principal indices are listed lowest first, and the birefringence is their spread.", "Tensors have x along a and y in the plane of a and b, and a Born tensor is that of the atom at its site's listed position, with a row for each direction of the field. An element's sites are numbered in the structure's order.", "The listed frequencies are harmonic, at Γ and transverse, with each degenerate set given once. Stability away from Γ wasn't calculated.", "The remaining notes are on the crystal's structure and ground state.", "Without a U, the gap in r²SCAN+rVV10 of a compound with moments on an open d shell can be several times too narrow.", "r²SCAN+rVV10 can choose the wrong magnetic order, or give one to a crystal that really has none."], "caution": "Some of these results are doubtful; see the notes after them.", "values": {"static_permittivity": 4.11, "electronic_permittivity": 3.06, "ionic_permittivity": 1.04, "refractive_index": 1.75, "principal_refractive_indices": [1.568, 1.798, 1.871], "birefringence": 0.303, "reflectance_below_the_gap": 0.074, "electronic_polarisability_Å3_per_formula_unit": 33.9, "static_permittivity_tensor": [[4.03, 0, 0.61], [0, 4.34, 0], [0.61, 0, 3.94]], "electronic_permittivity_tensor": [[3.25, 0, 0.45], [0, 3.23, 0], [0.45, 0, 2.71]], "born_charges_e": [{"site": "N", "mean": 0.06, "tensor": [[0.25, 0.67, -0.18], [0.98, 0.32, -0.01], [-0.12, -0.02, -0.38]]}, {"site": "H1", "mean": 0.16, "tensor": [[0.12, 0.02, -0.01], [0.03, 0.16, -0.01], [-0.03, -0.01, 0.19]]}, {"site": "H2", "mean": 0.84, "tensor": [[0.44, 0.11, 0.1], [0.24, 1.74, 0.51], [0.09, 0.23, 0.34]]}, {"site": "H3", "mean": 0.67, "tensor": [[0.54, -0.03, -0.11], [-0.17, 0.33, 0.3], [-0.18, 0.16, 1.14]]}, {"site": "H4", "mean": 0.15, "tensor": [[0.13, 0.01, -0.02], [0.02, 0.15, 0.09], [-0.02, 0.07, 0.16]]}, {"site": "H5", "mean": 0.19, "tensor": [[0.14, -0.1, 0.03], [-0.01, 0.27, -0.07], [0.02, -0.07, 0.17]]}, {"site": "Fe", "mean": 1.6, "tensor": [[1.13, -1.13, 0.34], [-1.12, 0.99, 0.57], [0.14, 0.22, 2.67]]}, {"site": "C1", "mean": -0.11, "tensor": [[0.05, 0.4, 0.12], [0.21, -0.44, -0.16], [0.08, -0.08, 0.07]]}, {"site": "C2", "mean": 2.07, "tensor": [[1.03, 0.29, 1.04], [-0.16, 2.99, 0.32], [1.38, 0.37, 2.21]]}, {"site": "C3", "mean": -0.05, "tensor": [[0.27, -0.11, 0.04], [-0.56, -0.36, -0.26], [-0.14, -0.01, -0.07]]}, {"site": "C4", "mean": -0.19, "tensor": [[-0.72, -0.07, -0.17], [-0.45, 0.16, -0.11], [-0.11, 0.03, -0.01]]}, {"site": "C5", "mean": -0.3, "tensor": [[-0.57, 0.02, -0.28], [0.32, -0.26, 0.22], [-0.12, -0.09, -0.06]]}, {"site": "C6", "mean": 0.54, "tensor": [[1.5, -0.11, 0.62], [-0.27, -0.07, -0.12], [0.61, -0.14, 0.18]]}, {"site": "O1", "mean": -1.47, "tensor": [[-1.02, 0.14, -0.78], [0.27, -1.2, 0.04], [-1.05, 0.32, -2.2]]}, {"site": "O2", "mean": -1.34, "tensor": [[-1.12, -0.27, 0.02], [-0.2, -1.67, -0.22], [0.19, -0.04, -1.23]]}, {"site": "O3", "mean": -1.78, "tensor": [[-1.08, -0.53, -0.44], [-0.06, -2.51, -0.45], [-0.51, -0.83, -1.75]]}, {"site": "Br", "mean": -0.24, "tensor": [[-0.52, -0.12, -0.15], [-0.11, -0.1, 0.01], [-0.14, -0.07, -0.09]]}], "infrared_active_frequencies_cm-1": [41, 55, 66, 70, 90, 91, 97, 125, 135, 145, 152, 153, 174, 175, 184, 197, 200, 202, 208, 220, 220, 233, 233, 241, 248, 264, 277, 300, 303, 333, 335, 391, 398, 414, 419, 435, 443, 486, 490, 588, 589, 667, 675, 677, 694, 706, 707, 732, 741, 767, 780, 803, 809, 849, 851, 901, 905, 915, 918, 940, 942, 962, 963, 1041, 1045, 1108, 1111, 1141, 1144, 1201, 1202, 1311, 1312, 1322, 1323, 1390, 1401, 1437, 1437, 1450, 1453, 1548, 1551, 1576, 1581, 1602, 1604, 1658, 1684, 3078, 3098, 3177, 3178, 3191, 3192, 3216, 3217, 3414, 3428], "permittivity_that_each_adds": [0.0, 0.03, 0.01, 0.0, 0.03, 0.0, 0.01, 0.05, 0.05, 0.02, 0.01, 0.04, 0.01, 0.01, 0.0, 0.02, 0.05, 0.0, 0.01, 0.03, 0.0, 0.0, 0.03, 0.04, 0.0, 0.05, 0.09, 0.02, 0.0, 0.01, 0.0, 0.02, 0.0, 0.0, 0.0, 0.01, 0.0, 0.0, 0.0, 0.01, 0.0, 0.0, 0.02, 0.01, 0.04, 0.01, 0.0, 0.01, 0.0, 0.0, 0.01, 0.04, 0.0, 0.01, 0.0, 0.0, 0.0, 0.0, 0.0, 0.0, 0.0, 0.0, 0.0, 0.0, 0.0, 0.0, 0.0, 0.0, 0.0, 0.0, 0.0, 0.0, 0.0, 0.0, 0.0, 0.05, 0.0, 0.0, 0.0, 0.0, 0.0, 0.01, 0.04, 0.0, 0.01, 0.0, 0.0, 0.0, 0.0, 0.0, 0.03, 0.0, 0.0, 0.0, 0.0, 0.0, 0.0, 0.01, 0.0], "other_optical_frequencies_cm-1": [34, 56, 66, 83, 87, 91, 99, 101, 115, 135, 136, 155, 158, 161, 178, 181, 186, 195, 200, 205, 227, 228, 262, 263, 300, 301, 334, 334, 368, 371, 407, 415, 423, 428, 480, 485, 587, 590, 662, 676, 688, 695, 704, 710, 719, 730, 780, 788, 806, 808, 843, 848, 896, 899, 914, 918, 943, 944, 962, 962, 1042, 1042, 1108, 1111, 1144, 1145, 1201, 1202, 1310, 1310, 1321, 1322, 1396, 1397, 1437, 1437, 1449, 1449, 1542, 1547, 1567, 1576, 1602, 1610, 1656, 1686, 3071, 3106, 3177, 3178, 3190, 3190, 3216, 3217, 3410, 3425], "highest_polar_longitudinal_frequency_cm-1": 3436}, "structure": {"cell": {"a": 10.179, "b": 9.935, "c": 6.927, "beta": 96.14}, "sites": [["N", "4e", 0.1485, 0.1502, 0.9843], ["H", "4e", 0.0139, 0.2068, 0.3736], ["H", "4e", 0.1611, 0.7296, 0.4607], ["H", "4e", 0.1687, 0.6243, 0.2877], ["H", "4e", 0.2994, 0.0204, 0.0851], ["H", "4e", 0.3947, 0.057, 0.6017], ["Fe", "2a", 0, 0, 0], ["C", "4e", 0.1138, 0.2227, 0.4398], ["C", "4e", 0.1533, 0.5262, 0.9328], ["C", "4e", 0.1989, 0.1146, 0.4796], ["C", "4e", 0.2735, 0.125, 0.0575], ["C", "4e", 0.3268, 0.1393, 0.5655], ["C", "4e", 0.3642, 0.2278, 0.0976], ["O", "4e", 0.0696, 0.5459, 0.7881], ["O", "4e", 0.1407, 0.6355, 0.4178], ["O", "4e", 0.2016, 0.6186, 0.0438], ["Br", "4e", 0.4623, 0.6838, 0.2976]], "relaxed_in": "r²SCAN+rVV10", "starting_structure": "a measured one from the Crystallography Open Database"}, "ground_state": {"method": "r²SCAN+rVV10", "program": "dft", "energy_above_hull_meV_per_atom": 238, "magnetic_order": "ferromagnetic", "kind_of_order_is_decided_in_this_method": false}, "notes_on_the_results": {"notes": ["Light that passes straight through the layers has indices of 1.606 and 1.798, which differ by 0.192.", "For a field straight across the layers the static permittivity is 4.16. Of the 1.04 that the ions add to the mean permittivity, 0.09 comes from the vibration at 277 cm⁻¹ (kinetic energy 78% O). The polar vibrations' mean frequency, weighted by what each adds and taken over inverse squares, is 217 cm⁻¹. That leaves out those under 90 cm⁻¹, which together add only 0.04.", "The lowest optical vibration's kinetic energy is 86% Br and 12% C, and the highest one's 93% H.", "Where the gap without exact exchange is narrow or closed, as it is here, HSE06's electronic permittivity can be far off.", "The structure's symmetry forbids piezoelectricity.", "For comparison, the crystal was relaxed again and calculated wholly in PBEsol, with a U of 3.5 eV on Fe, without dispersion forces. Its volume there is 4.9% larger. Its gap on the k-mesh is then 2.04 eV. That gives a mean electronic permittivity of 3.14 and a static one of 4.26, with the lowest vibration at 25 cm⁻¹. That relaxation, and any run in PBEsol with phonons or Berry phases, count in this record's times, but not in its values.", "The remaining notes are on the crystal's structure and ground state.", "Its volume ends 5% smaller than in the measured structure from which it began. The calculation leaves out thermal and zero-point expansion.", "The magnetic order is undecided, since the lowest states are too close to rank with confidence."]}, "run_times": {"this_property": ["r²SCAN+rVV10 finite-difference Γ-point phonons with their ground state (66 atoms, 36 k-points, spin-polarised): 95 min on 16 vCPUs (Intel Xeon).", "r²SCAN+rVV10 single point with Berry-phase polarisation, 100 runs (66 atoms, 96 k-points, spin-polarised): 97 s to 11 min each on 16 vCPUs, summing to 4.8 h.", "HSE06 single point (66 atoms, 16 k-points, spin-polarised): 1.9 min on 16 vCPUs (AMD EPYC).", "HSE06 DFPT permittivity and Born charges with their ground state (66 atoms, 16 k-points, further k-points of its own for the field's response, spin-polarised): 12 min on 32 vCPUs (AMD EPYC).", "PBEsol+U single point, 2 runs (66 atoms, 16 k-points, spin-polarised): 10 to 30 s each on 16 vCPUs.", "PBEsol+U search for the lowest filling of the orbitals (66 atoms, 4 k-points, spin-polarised, light settings): 91 s on 4 vCPUs (AMD EPYC).", "PBEsol+U relaxation, 2 runs (66 atoms, spin-polarised): 50 s (60 k-points, 2 steps) and 1.9 min (16 k-points, 13 steps) on 16 vCPUs (Intel Xeon).", "PBEsol+U single point with band energies, 3 runs (66 atoms, 60 k-points, spin-polarised): from 30 s (bands at 20 k-points) to 48 s (bands at 63 k-points) on 16 vCPUs (AMD EPYC), summing to 2.0 min.", "PBEsol+U DFPT Γ-point phonons, permittivity and Born charges with their ground state (66 atoms, 24 k-points, 32-point k-mesh for the field's response in a reduced basis, spin-polarised): 3.2 h on 16 vCPUs (AMD EPYC).", "Together these used 163 vCPU-hours."]}}